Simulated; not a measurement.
{"formula": "Ca5Mo2N7", "space_group": "P-1", "property": "Seebeck coefficient against doping and temperature", "of": {"carriers": "electrons"}, "method": {"name": "Boltzmann equation at a constant relaxation time, on HSE06's bands with spin–orbit coupling, as our own script fitted them to its levels and r²SCAN's", "program": "The DFT code and BoltzTraP2 26.3.1", "known_error": "In our only tests with gaps over 1 eV in r²SCAN, on three oxides and TiCoSb, whose gaps reach 2.2 eV, it fell short of all 14 measured coefficients, typically by a third. Our checks add no k-points between the lines that a note describes, so a value can occasionally be off by several times what they show, above all where many bands cross near an edge, as in a supercell."}, "notes": ["Each mass is that of one parabolic band with as many electrons and the same conductivity or Seebeck coefficient.", "The values without an axis are for grains of all orientations side by side. In so low a symmetry the axes are the conductivity's principal ones, which are found anew at each doping and temperature.", "While one sign of carrier conducts, the coefficient depends on how the relaxation time changes with energy, and not on its length. The second set of values has scattering in proportion to the density of states, which in doped crystals missed measurements by more, nearly always falling short, and sometimes had the wrong sign.", "The highest power factor is sought among the dopings of 10¹⁷ to 10²¹ per cm³ that give the coefficient the carriers' own sign, and leave the Fermi level within 0.5 eV of the gap.", "Doping only moves the Fermi level in the static crystal's bands, which is crude at 10²¹ per cm³. Phonon drag and polarons are left out, and whether the crystal can be so doped or so heated isn't calculated.", "The remaining notes are on the crystal's structure and ground state.", "The gap in r²SCAN is typically 20 to 30% too narrow, by our tests."], "values": {"net_doping_per_cm3": [1e+18, 1e+19, 1e+20, 1e+21], "seebeck_coefficient_microvolt_per_K": {"300 K": [-650, -452, -257, -86], "600 K": [-726, -528, -330, -141], "900 K": [-763, -565, -367, -172]}, "seebeck_coefficient_with_scattering_by_density_of_states_microvolt_per_K": {"300 K": [-601, -403, -213, -55], "600 K": [-688, -490, -294, -112], "900 K": [-736, -537, -340, -151]}, "seebeck_coefficient_by_axis_microvolt_per_K": {"best conducting": {"300 K": [-648, -450, -255, -76], "600 K": [-719, -520, -323, -132], "900 K": [-758, -559, -361, -169]}, "second": {"300 K": [-642, -444, -249, -94], "600 K": [-728, -530, -333, -147], "900 K": [-766, -568, -370, -173]}, "third": {"300 K": [-682, -483, -284, -96], "600 K": [-741, -542, -344, -148], "900 K": [-771, -573, -374, -175]}}, "conductivity_over_relaxation_time_1e18_per_ohm_m_s": {"300 K": [0.012, 0.12, 1.2, 9.7], "600 K": [0.0096, 0.096, 0.95, 8.3], "900 K": [0.0079, 0.079, 0.78, 7.1]}, "conductivity_over_relaxation_time_by_axis_1e18_per_ohm_m_s": {"best conducting": {"300 K": [0.017, 0.17, 1.6, 13], "600 K": [0.013, 0.13, 1.3, 11], "900 K": [0.01, 0.1, 1.0, 8.9]}, "second": {"300 K": [0.015, 0.15, 1.4, 11], "600 K": [0.011, 0.11, 1.1, 10], "900 K": [0.0096, 0.096, 0.95, 8.6]}, "third": {"300 K": [0.0048, 0.048, 0.49, 4.8], "600 K": [0.0045, 0.045, 0.45, 4.2], "900 K": [0.004, 0.04, 0.39, 3.6]}}, "fermi_level_above_the_conduction_band_bottom_eV": {"300 K": [-0.13, -0.07, -0.01, 0.09], "600 K": [-0.32, -0.2, -0.08, 0.06], "900 K": [-0.53, -0.35, -0.17, 0.03]}, "conductivity_mass_in_electron_masses": {"300 K": [2.3, 2.3, 2.4, 2.9], "600 K": [2.9, 2.9, 3.0, 3.4], "900 K": [3.5, 3.6, 3.6, 4.0]}, "seebeck_mass_in_electron_masses": {"300 K": [3.4, 3.4, 3.3, 3.0], "600 K": [3.0, 3.0, 3.0, 2.8], "900 K": [2.7, 2.7, 2.7, 2.5]}, "highest_power_factor_over_relaxation_time_1e10_W_per_m_K2_s": {"300 K": 9.6, "600 K": 17, "900 K": 21}, "doping_at_that_power_factor_per_cm3": {"300 K": 3e+20, "600 K": 6e+20, "900 K": 9e+20}, "seebeck_coefficient_at_that_power_factor_microvolt_per_K": {"300 K": -165, "600 K": -177, "900 K": -184}, "gap_of_these_bands_eV": 2.2}, "structure": {"cell": {"a": 6.145, "b": 8.923, "c": 8.942, "alpha": 63.99, "beta": 84.44, "gamma": 88.69}, "sites": [["Ca", "2i", 0.0974, 0.2081, 0.4298], ["Ca", "2i", 0.2065, 0.4211, 0.6431], ["Ca", "2i", 0.2446, 0.0168, 0.043], ["Ca", "2i", 0.3291, 0.6003, 0.1837], ["Ca", "2i", 0.4027, 0.8483, 0.7467], ["Mo", "2i", 0.0846, 0.3509, 0.0253], ["Mo", "2i", 0.3756, 0.7874, 0.4211], ["N", "2i", 0.0129, 0.5497, 0.8165], ["N", "2i", 0.0916, 0.8197, 0.9591], ["N", "2i", 0.134, 0.6756, 0.4015], ["N", "2i", 0.2619, 0.9516, 0.4759], ["N", "2i", 0.3685, 0.291, 0.0296], ["N", "2i", 0.4569, 0.1226, 0.7834], ["N", "2i", 0.457, 0.3579, 0.4117]], "relaxed_in": "r²SCAN", "starting_structure": "a guess, made by putting other elements into another crystal's structure, and relaxing or resizing it with learned potentials"}, "ground_state": {"method": "r²SCAN", "program": "dft", "energy_above_hull_meV_per_atom": 11, "magnetic_order": "none"}, "notes_on_the_results": {"notes": ["The bands are r²SCAN's, corrected by a fit to HSE06's own levels at 37 k-points. Near the edges the fit misses a point that is left out of it by about 4 meV, on average.", "The bands have a gap of 2.20 eV, against a gap of 1.49 eV in r²SCAN with spin–orbit coupling.", "Within 0.3 eV of their bottom, the conduction bands have minima at the zone-boundary point k = (0.5, 0, 0.5) (one valley). Here k is in the reciprocal axes of the conventional cell. Valleys with a barrier of under 15 meV between them count as one. Where two bands cross, the interpolation can make the crossing look like a valley.", "The sums count the calculated bands' states within 1.2 eV of the band edges, with BoltzTraP2's limit on the Fermi function's argument (fd._FD_XMAX) set to 60. For the second set, our script finds the mean squared velocity at each energy in bins of 0.005 meV, on up to eight randomly shifted k-meshes.", "BoltzTraP2 interpolated the bands from 740 k-points that symmetry leaves distinct, and misses further points near the edges by about 1 meV. The crystal's lattice planes lie up to 8.0 Å apart, so each k-point near a band edge was put on a line of 16 across the zone, at right angles to those planes. As a check, the sums were repeated with lines of half as many, and with a Fourier series that is smoother from one line to the next, each time with other random shifts. That changes the given tables of Seebeck coefficients and conductivities by 4% or less, with a coefficient's size taken as at least 86 μV/K and at most 500."]}, "run_times": {"this_property": ["r²SCAN+SOC single point with band energies, 7 runs (28 atoms, 36 k-points): from 32 s (bands at 14 k-points) to 2.1 min (bands at 50 k-points) on 16 vCPUs (Intel Xeon), summing to 8.7 min.", "Gaussian-process model of a hybrid's correction to the bands, 3 runs: 1 to 2 s each on 4 vCPUs (AMD EPYC), summing to 4 s.", "HSE06+SOC single point with band energies, 5 runs (28 atoms, 12 k-points, bands at 6 k-points, light settings): 67 s to 3.6 min each on 32 vCPUs, summing to 13 min.", "r²SCAN+SOC single point with band energies, 8 runs (28 atoms, 36 k-points): from 89 s (bands at 65 k-points) to 5.7 min (bands at 64 k-points) on 16 vCPUs (Intel Xeon), summing to 24 min.", "BoltzTraP2, band interpolation and Boltzmann transport, 3 runs (28 atoms, 9 bands): from 8 s (428 irreducible k-points) to 14 s (740 irreducible k-points) on 4 vCPUs (AMD EPYC), summing to 34 s.", "BoltzTraP2, band interpolation and search for valleys (28 atoms, 9 bands, 229 irreducible k-points): 3 s on 4 vCPUs (AMD EPYC).", "Together these used 16 vCPU-hours."]}}